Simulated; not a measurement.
{"formula": "Pd6CuSe2", "space_group": "Fmmm", "property": "Bader charges", "method": {"name": "r²SCAN, with Bader's analysis of the density", "program": "our DFT code", "known_error": "In our tests on over 100 crystals, our DFT code's and VASP's mean charges of an element differed by 0.01 e in the median, and by about 0.3 e at most, in perchlorates, where our DFT code's match a calculation with all the electrons."}, "notes": ["A Bader charge is not an oxidation state: in a salt it's usually smaller, and in an alloy it also counts how the atoms share the space.", "Our own script averages the atoms' charges, and gives any maximum of the density on a bond between two like atoms of a non-metal or metalloid to those atoms.", "Electrons between the atoms, as in an electride, count as an atom's unless the density has a maximum there."], "values": {"mean_charges_e": {"Pd": -0.02, "Cu": 0.35, "Se": -0.11}, "mean_basin_volumes_Å3": {"Pd": 15.8, "Cu": 10.8, "Se": 16.2}}, "structure": {"cell": {"a": 4.249, "b": 9.555, "c": 13.571}, "sites": [["Pd", "8h", 0, 0.3428, 0], ["Pd", "16m", 0, 0.1561, 0.163], ["Cu", "4a", 0, 0, 0], ["Se", "8i", 0, 0, 0.3516]], "relaxed_in": "r²SCAN", "starting_structure": "a calculated one from the Alexandria database"}, "ground_state": {"method": "r²SCAN", "program": "our DFT code", "energy_above_hull_meV_per_atom": 98, "magnetic_order": "none"}, "run_times": {"this_property": ["Our DFT code, r²SCAN single point with Bader charges (9 atoms, 768 k-points): 73 s on 4 vCPUs (Intel Xeon)."]}}